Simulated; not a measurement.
{"formula": "C7H5FO3", "space_group": "P2_1/c", "property": "spin–orbit splittings at the band edges", "method": {"name": "r²SCAN with spin–orbit coupling", "program": "dft", "known_error": "In our tests on 11 semiconductors with no atom heavier than tellurium, r²SCAN's split-off energies were typically 5% under the measured ones (in Carrier and Wei, arXiv:cond-mat/0403409), while its gaps are usually too narrow, and its spin splittings have had only one test against measurement (Sakano et al., arXiv:1205.3005)."}, "notes": ["The bands, and so the gap, were made self-consistent with spin–orbit coupling, with no atom moved.", "The crystal has an inversion, which with time reversal keeps every level twofold, so no band's spins are split.", "Coordinates of k are in the reciprocal axes of the conventional cell.", "The remaining notes are on the crystal's structure and ground state.", "In a crystal of molecules, the gap in r²SCAN+rVV10 was typically 35 to 45% narrower than by G₀W₀ in our tests."], "values": {"r²SCAN_gap_without_the_coupling_eV": 2.99, "r²SCAN_gap_with_the_coupling_eV": 2.99, "valence_top_at": "zone-boundary point k = (0.5, 0, 0)", "conduction_bottom_at": "zone-boundary point k = (0.5, 0, 0)", "valence_spin_splitting_meV": 0, "valence_spin_splitting_coefficient_α_eV_Å": 0, "conduction_spin_splitting_meV": 0, "conduction_spin_splitting_coefficient_α_eV_Å": 0}, "structure": {"cell": {"a": 5.207, "b": 5.088, "c": 22.699, "beta": 101.76}, "sites": [["C", "4e", 0.0645, 0.2315, 0.062], ["C", "4e", 0.0768, 0.0262, 0.1074], ["C", "4e", 0.0809, 0.6256, 0.1928], ["C", "4e", 0.1338, 0.1514, 0.3539], ["C", "4e", 0.1384, 0.1498, 0.8965], ["C", "4e", 0.2886, -0.0114, 0.1558], ["C", "4e", 0.2956, 0.7054, 0.6983], ["H", "4e", 0.0823, 0.4723, 0.2261], ["H", "4e", 0.2287, -0.0153, 0.5317], ["H", "4e", 0.3018, 0.0222, 0.3588], ["H", "4e", 0.3222, -0.0277, 0.9642], ["H", "4e", 0.4651, 0.7228, 0.7345], ["O", "4e", 0.1367, 0.7411, 0.9782], ["O", "4e", 0.2697, 0.1173, 0.5648], ["O", "4e", 0.3506, 0.1311, 0.9406], ["F", "4e", 0.4962, 0.1505, 0.1626]], "relaxed_in": "r²SCAN+rVV10", "starting_structure": "a measured one from the Crystallography Open Database"}, "ground_state": {"method": "r²SCAN+rVV10", "program": "dft", "energy_above_hull_meV_per_atom": 215, "magnetic_order": "none"}, "notes_on_the_results": {"notes": ["Without the coupling, neither edge is a threefold level that lies clear of the other bands, so no split-off energy is given.", "The remaining notes are on the crystal's structure and ground state.", "Its volume ends 6% smaller than in the measured structure from which it began. The calculation leaves out thermal and zero-point expansion."]}, "run_times": {"this_property": ["r²SCAN single point, 2 runs (64 atoms): 15 s (25 k-points) and 34 s (64 k-points) on 16 vCPUs (Intel Xeon).", "r²SCAN single point with band energies, 3 runs (64 atoms, 25 k-points): from 9 s (bands at 29 k-points) to 27 s (bands at 23 k-points) on 16 vCPUs, summing to 62 s.", "r²SCAN+SOC single point with band energies (64 atoms, 25 k-points, with a search for the band edges over many further k-points): 38 s on 16 vCPUs (Intel Xeon).", "Together these used 40 vCPU-minutes."]}}